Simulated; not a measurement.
{"formula": "PaBr4", "space_group": "I4_1/amd", "property": "band gap and magnetic moments under pressure", "method": {"name": "r²SCAN+rVV10, from cells of slightly less and more volume with the shape and atoms relaxed, at 0 K", "program": "dft", "known_error": "In our tests of r²SCAN on nine mostly stiff crystals without moments, the gap's dE/d ln V was on average 1.0 eV from the measured one and its dE/dP 7 meV per GPa, though a soft crystal's error per GPa can be many times that, and those tests say nothing of a magnet's slopes."}, "notes": ["The slopes leave out spin–orbit coupling, which can change them.", "The remaining notes are on the crystal's structure and ground state.", "Few compounds of Pa have been made, so a missing competing phase is likelier than usual.", "A partly filled 5f shell has several states in r²SCAN, and a calculation can end in one that is up to 0.1 eV per atom above the lowest, with another gap and another ranking of the magnetic orders.", "r²SCAN puts the filled 5f levels of protactinium too high and the empty ones too low, so the real gap may be much wider than r²SCAN's, as it was by 1.5 to 2 eV in our tests of three dioxides.", "With spin–orbit coupling a gap in r²SCAN+rVV10 is usually too narrow, so it needn't be nearer the real one than the gap without.", "r²SCAN+rVV10 can choose the wrong magnetic order, or give one to a crystal that really has none."], "caution": "Some of these results are doubtful; see the notes after them.", "values": {"gap_slope_with_pressure_meV_per_GPa": -12.5, "gap_slope_with_log_volume_eV": 0.41, "least_direct_gap_slope_with_log_volume_eV": 0.33, "log_moment_slope_with_log_volume": 0.16, "hydrostatic_bulk_modulus_GPa": 33.0}, "structure": {"origin_choice": 2, "cell": {"a": 8.846, "c": 7.978}, "sites": [["Pa", "4a", 0, 0.75, 0.125], ["Br", "16h", 0, 0.0621, 0.2012]], "relaxed_in": "r²SCAN+rVV10", "starting_structure": "a measured one from the Crystallography Open Database"}, "ground_state": {"method": "r²SCAN+rVV10", "program": "dft", "energy_above_hull_meV_per_atom": 0, "band_gap_eV": 0.86, "band_gap_with_spin_orbit_eV": 0.73, "magnetic_order": "antiferromagnetic"}, "notes_on_the_results": {"notes": ["With 2% less and more volume (steps of 0.02 in ln V), and the shape and atoms relaxed, in the same magnetic order, the pressure changes by +0.71 and −0.61 GPa, which is a bulk modulus of 33.0 GPa. Each 1% of volume changes a by 0.17% and c by 0.65%.", "The r²SCAN+rVV10 gap changes by −9 meV when squeezed and by +8 meV when stretched, so dE/d ln V is 0.41 eV and dE/dP is −12.5 meV per GPa.", "The least direct gap changes by −7 meV when squeezed and by +6 meV when stretched, so its dE/d ln V is 0.33 eV and its dE/dP is −9.9 meV per GPa.", "The integral of the spin density's size, which is 0.24 μB per atom, changes by −0.32% when squeezed and by +0.32% when stretched, so d ln m/d ln V is 0.16.", "A slope of under 1 eV in the volume is within the method's error, so even its sign is unsure.", "The remaining notes are on the crystal's structure and ground state.", "The ground state's moments on protactinium are the spins alone, without the orbital moments that spin–orbit coupling brings. The real moments on protactinium, and their order, may be quite different, or they may vanish."]}, "run_times": {"this_property": ["r²SCAN+rVV10 relaxation in a fixed cell, 5 runs (10 atoms, 5×5×5 k-mesh, spin-polarised): from 30 s (1 step) to 74 s (5 steps) on 16 vCPUs (AMD EPYC), summing to 4.2 min.", "r²SCAN+rVV10 single point with band energies, 3 runs (10 atoms, 5×5×5 k-mesh, bands at 17 k-points, spin-polarised): 29 to 30 s each on 16 vCPUs (AMD EPYC), summing to 89 s.", "Together these used 92 vCPU-minutes."]}}